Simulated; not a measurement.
{"reaction": "MoMe6 → MoMe5 + Me", "what": "Loss of Me from hexamethylmolybdenum as a radical, in the gas", "ligands": {"Me": "methyl"}, "about": "Each species is calculated as one uncharged molecule in vacuum, in its lowest form found, whatever its form in a real solid, liquid or vapour. Molecules are chosen to fill series, and some have never been made.", "series": ["Loss of X from MoX6 as a radical, in the gas", "Loss of Me from MoMeZ5 as a radical, in the gas", "Loss of Me from MoMeₙ as a radical, in the gas"], "method": {"program": "The DFT code, in Gaussian basis sets, with all electrons and scalar relativity (X2C).", "structures": "Shapes, conformers and spins were searched with the learned potential OrbMol-v2. The lowest few of each spin were then relaxed in PBE0-D3(BJ), which also gave the harmonic vibrations. That used x2c-TZVPPall on C and H, and the energies' basis on other atoms.", "energies": "Single points on those structures, each with a search for lower electronic states, in x2c-TZVPPall (quadruple zeta from K on) with added diffuse functions, and with no counterpoise correction. Open shells are unrestricted, and so is a singlet where that lowers it. Each species has the spin that is lowest in ωB97M-V, which is the main method. ωB97M(2) is a double hybrid. Its second-order term can fail badly for a partly filled d shell, above all in the first row.", "CCSD(T)": "On restricted Hartree–Fock orbitals, in x2c-TZVPPall, plus MP2's change on going to x2c-QZVPPall with added diffuse functions. Hf to Hg instead have cc-pwCVTZ-PP and cc-pwCVQZ-PP, with core potentials. The valence is correlated, with any shells just under it, and the rest is frozen. It isn't extrapolated to a complete basis.", "thermal_terms": "An ideal gas at 1 bar, of rigid rotors with PBE0-D3(BJ)'s unscaled harmonic vibrations. The entropy of modes under about 100 cm⁻¹ is damped by Grimme's formula. Only one conformer counts, so entropies and free energies of floppy molecules are rough. All the methods share these terms, and the spin–orbit shift.", "charges_and_bond_orders": "Intrinsic charges and spin populations come from the DFT code's own form of intrinsic atomic orbitals, and bond orders are Wiberg–Mayer indices in similar orbitals.", "spin_orbit_coupling": "Its shift is that of self-consistent two-component PBE0, in a triple-zeta basis with spin–orbit core potentials on heavy atoms. A light degenerate radical has its first-order lowering instead, and a free F, Cl or Br atom has its hydride's shift plus that lowering (an atom's from the DFT code's built-in PBE atom)."}, "check_against_measurements": "On 30 measured transition metals' bond enthalpies (nearly all to F, Cl or methyl, and none of them to Zr or Hf), ωB97M-V is off by a mean of 18 kJ/mol (4.8%), and passes the marks that were set beforehand. Its changes between like molecules are 23% off, and 47 of the 49 clear ones have the right sign. The other methods' mean errors are PBE0-D3(BJ) 3.7%, r²SCAN-D4 6.2%, ωB97M(2) 5.3%, CCSD(T) 3.8% on 25. CCSD(T)'s leaves out 1 case with a free Cu atom or opposed spins, withheld by a rule made after this check showed that such values can be far off.", "check_of_the_search": "Of 139 random reactions that were searched again, with 2.5 times the effort and other random starts, 0 of 263 species and 2 of 32 saddles came out over 4 kJ/mol lower. The largest fall in a barrier was 41 kJ/mol (13%). The reaction enthalpies moved by a mean of 0.1 kJ/mol (0.04%). That leaves out 1 whose repeat hadn't ended.", "products_less_reactants": {"enthalpy_at_298_K_kJ_per_mol": {"ωB97M-V": 98.3, "PBE0-D3(BJ)": 92.6, "r²SCAN-D4": 89.8, "ωB97M(2)": 118.9, "CCSD(T)": 113.7}, "agreement": "The 5 values agree on its sign. They span 29 kJ/mol, or 30% of ωB97M-V's.", "its_parts_kJ_per_mol": {"ωB97M-V electronic energy": 117.1, "spin–orbit shift": 0.0, "PBE0-D3(BJ) zero-point energy": -27.9, "heating to 298 K": 9.0}, "PBE0-D3(BJ)_entropy_at_298_K_J_per_mol_K": 196, "ωB97M-V_Gibbs_energy_at_1_bar_kJ_per_mol": {"298 K": 40, "500 K": 1, "700 K": -37}, "D3(BJ)_dispersion's_part_of_PBE0's_value_kJ_per_mol": 15.1}, "the_broken_bond_in_PBE0-D3(BJ)": {"ligand": "Me", "distances_Å": {"Mo–C": 2.17}, "bond_order": 0.86, "relaxed_force_constant_N_per_m": 176, "ligand's_intrinsic_charge_e": -0.19, "ligand's_Bader_charge_e": -0.27, "electronic_energy_to_part_the_unrelaxed_fragments_kJ_per_mol": 205, "their_relaxation_afterwards_kJ_per_mol": {"the rest": -62, "the ligand": -32}}, "ceilings_on_the_rate": {"method": "A rough ceiling, as no path was searched: the equilibrium constant, times the rate at which the two products would rejoin if every collision of hard spheres 5 Å across did so, and at most kT/h. A barrier to rejoining, a change of spin or the need to line up makes the real rate lower, perhaps by powers of ten. It's the forward rate alone, in the high-pressure limit, so a small molecule at a reactor's pressure can be far slower, and a surface far faster. The rates aren't checked against measurements, and an error of 10 kJ/mol changes one 8-fold at 300 °C. The methods share their entropies, whose error can be tenfold too, and isn't in the spread.", "200 °C": {"log10_of_the_rate_per_s": {"ωB97M-V": 9.3, "PBE0-D3(BJ)": 10.0, "r²SCAN-D4": 10.3, "ωB97M(2)": 7.1, "CCSD(T)": 7.6}, "spread_across_methods_in_powers_of_ten": 3.2, "in_ωB97M-V": {"set_by": "the products' parting", "ΔH_kJ_per_mol": 99, "log10_of_the_prefactor_of_exp(−ΔH/RT)_per_s": 20.3}}, "300 °C": {"log10_of_the_rate_per_s": {"ωB97M-V": 11.2, "PBE0-D3(BJ)": 11.7, "r²SCAN-D4": 11.9, "ωB97M(2)": 9.3, "CCSD(T)": 9.8}, "spread_across_methods_in_powers_of_ten": 2.6, "in_ωB97M-V": {"set_by": "the products' parting", "ΔH_kJ_per_mol": 99, "log10_of_the_prefactor_of_exp(−ΔH/RT)_per_s": 20.2}}, "400 °C": {"log10_of_the_rate_per_s": {"ωB97M-V": 12.4, "PBE0-D3(BJ)": 12.9, "r²SCAN-D4": 13.1, "ωB97M(2)": 10.8, "CCSD(T)": 11.2}, "spread_across_methods_in_powers_of_ten": 2.3, "in_ωB97M-V": {"set_by": "the products' parting", "ΔH_kJ_per_mol": 99, "log10_of_the_prefactor_of_exp(−ΔH/RT)_per_s": 20.1}}}, "species": [{"species": "MoMe6", "name": "hexamethylmolybdenum", "formula": "C6H18Mo", "spin": "singlet", "starts_relaxed": {"by the learned potential": 16, "by DFT, until clearly higher": 1}, "in_PBE0-D3(BJ)": {"bonds_to_the_centre": [{"ligand": "Me", "count": 3, "distances_Å": {"Mo–C": 2.169}, "bond_order": 0.86, "relaxed_force_constant_N_per_m": 176, "ligand's_intrinsic_charge_e": -0.19}, {"ligand": "Me", "count": 3, "distances_Å": {"Mo–C": 2.108}, "bond_order": 0.9, "relaxed_force_constant_N_per_m": 189, "ligand's_intrinsic_charge_e": -0.24}], "angles_degrees": {"C–Mo–C": [75, 76, 97, 128, 134]}, "centre's_charge_e": {"intrinsic": 1.31, "Bader": 1.82}, "dipole_moment_D": 1.35, "highest_filled_level_eV": -6.95, "orbital_gap_eV": 4.88, "zero_point_energy_kJ_per_mol": 570.8, "entropy_at_298_K_J_per_mol_K": 447, "strongest_harmonic_infrared_bands_[cm⁻¹,km/mol]": [[505, 68], [519, 36], [3023, 51], [3116, 69], [3176, 88]], "atoms_Å": "Mo 0.000 0.000 0.000; C -0.612 0.444 -2.033; H -0.240 1.461 -2.200; H -0.090 -0.229 -2.717; H -1.677 0.418 -2.243; C 1.804 0.095 -1.086; H 1.934 -0.817 -1.674; H 2.551 0.095 -0.279; H 1.968 0.961 -1.724; C -1.719 -1.273 -0.366; H -2.054 -1.700 0.582; H -1.314 -2.082 -0.984; H -2.564 -0.824 -0.879; C -1.723 1.302 0.199; H -1.385 2.341 0.220; H -2.125 1.051 1.186; H -2.509 1.194 -0.542; C 0.422 -1.772 1.059; H 0.315 -2.717 0.530; H -0.167 -1.806 1.980; H 1.478 -1.628 1.329; C 0.534 1.354 1.524; H -0.172 1.509 2.338; H 0.800 2.320 1.088; H 1.448 0.891 1.923"}}, {"species": "MoMe5", "name": "pentamethylmolybdenum", "formula": "C5H15Mo", "spin": "doublet", "⟨S²⟩_in_ωB97M-V": 0.76, "starts_relaxed": {"by the learned potential": 16, "by DFT, until clearly higher": 1}, "in_PBE0-D3(BJ)": {"bonds_to_the_centre": [{"ligand": "Me", "count": 1, "distances_Å": {"Mo–C": 2.076}, "bond_order": 0.95, "relaxed_force_constant_N_per_m": 230, "ligand's_intrinsic_charge_e": -0.28}, {"ligand": "Me", "count": 4, "distances_Å": {"Mo–C": 2.116}, "bond_order": 0.91, "relaxed_force_constant_N_per_m": 200, "ligand's_intrinsic_charge_e": -0.24}], "angles_degrees": {"C–Mo–C": [80, 81, 114, 115, 131]}, "centre's_charge_e": {"intrinsic": 1.22, "Bader": 1.7}, "centre's_intrinsic_spin_population": 1.15, "dipole_moment_D": 1.32, "highest_filled_level_eV": -5.66, "orbital_gap_eV": 4.33, "zero_point_energy_kJ_per_mol": 464.7, "entropy_at_298_K_J_per_mol_K": 448, "strongest_harmonic_infrared_bands_[cm⁻¹,km/mol]": [[491, 34], [528, 55], [3008, 48], [3099, 74], [3136, 40]], "atoms_Å": "Mo 0.000 0.000 0.000; C -1.702 1.189 -0.025; H -1.427 2.222 0.216; H -2.427 0.831 0.714; H -2.166 1.168 -1.017; C -0.293 -1.964 -0.729; H 0.630 -2.461 -1.036; H -0.820 -2.602 -0.017; H -0.910 -1.829 -1.627; C 1.165 0.116 -1.764; H 1.216 1.184 -2.009; H 0.700 -0.426 -2.590; H 2.187 -0.244 -1.635; C 1.723 0.969 0.765; H 1.394 1.484 1.676; H 2.124 1.698 0.057; H 2.517 0.274 1.046; C 0.284 -1.090 1.793; H 0.607 -0.456 2.621; H 0.985 -1.920 1.685; H -0.701 -1.517 2.020"}}, {"species": "Me", "name": "methyl radical", "formula": "CH3", "smiles": "[CH3]", "spin": "doublet", "⟨S²⟩_in_ωB97M-V": 0.753}], "run_times": ["search over shapes, conformers and spins, with the learned potential OrbMol-v2, 3 runs (4 to 25 atoms): 14 to 70 s each on 4 vCPUs (AMD EPYC, Intel Xeon).", "PBE0-D3(BJ) relaxations and vibrations, in the DFT code, 2 runs (21 to 25 atoms): 173 to 192 s each on 8 vCPUs (AMD EPYC).", "single points in four functionals, with PBE0's charges and bond orders, in the DFT code, 2 runs (21 to 25 atoms): 140 to 188 s each on 8 vCPUs (AMD EPYC).", "PBE0-D3(BJ) relaxations and vibrations, in the DFT code (4 atoms): 14 s on 4 vCPUs (Intel Xeon).", "single points in four functionals, with PBE0's charges and bond orders, in the DFT code (4 atoms): 15 s on 4 vCPUs (AMD EPYC).", "PBE0 single points without and with spin–orbit coupling, in the DFT code, 2 runs (21 to 25 atoms): 11 to 98 s each on 8 vCPUs (AMD EPYC).", "CCSD(T) in a triple-zeta basis, and MP2 in a quadruple-zeta one, in the DFT code, 2 runs (21 to 25 atoms): 487 to 1,117 s each on 32 vCPUs (AMD EPYC).", "CCSD(T) in a triple-zeta basis, and MP2 in a quadruple-zeta one, in the DFT code, in which at least one calculation stopped for want of memory (21 atoms): 361 s on 16 vCPUs (AMD EPYC).", "PBE0 single points without and with spin–orbit coupling, in the DFT code (4 atoms): 3 s on 4 vCPUs (AMD EPYC).", "CCSD(T) in a triple-zeta basis, and MP2 in a quadruple-zeta one, in the DFT code (4 atoms): 4 s on 4 vCPUs (AMD EPYC).", "PBE0-D3(BJ) single points of the two unrelaxed fragments, in the DFT code (21 atoms): 9 s on 8 vCPUs (AMD EPYC)."]}